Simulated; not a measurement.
{"title": "A matched pair for the selective deposition of Mo: MoCp₂H₂, with no inhibitor, on Mo(110) and on TiO₂", "precursor": "MoCp₂H₂ [bis(cyclopentadienyl)dihydridomolybdenum]", "co-reactant": "H₂ [hydrogen]", "series": ["Selective deposition: each precursor, with no inhibitor, on two surfaces. The first is bare Mo(110), and the second is amorphous TiO₂ with 4.1 OH per nm²", "Selective deposition: MoCp₂H₂ [bis(cyclopentadienyl)dihydridomolybdenum], with no inhibitor, on two surfaces. The first is bare Mo(110), and the second is each member in turn"], "method": "Plane-wave PAW DFT, on periodic slabs. Learned potentials quenched any glass and proposed the poses and paths, and r²SCAN+rVV10 refined the lowest, so it gives the structures, bond lengths and charges. The other functionals' energies are single points on those structures, with hybrids only where the slab has a gap. A lower pose or path may exist, and only a few sorts of first reaction were searched.", "known_errors": "Such calculations failed our test of whether they predict a measured selectivity. A kinetic rule, which we fixed beforehand, turned their energies into a call of growth on one surface, on the other, or with no selectivity. It was right for 22 of 50 published cases (44%), where always saying “no selectivity” is right for 25. Of the 25 selective cases it got 6 and had 3 backwards, and it called 9 of the other 25 selective. Where all the functionals agreed it was right for 19 of 38. On 24 further cases it got 11, as does that same guess. This tests the slabs, the energies and that rule together, and says nothing of any one energy's accuracy. The simpler comparisons of rates that are given here weren't tested themselves, and neither they nor the methods' agreement should be read as a forecast of whether or where a film grows. Each surface is one small, ideal patch, which is taken to stay as it is. A rate is that of the most reactive site that was found, however scarce, so a face with few such sites can seem as reactive as one with many. Steps, grain boundaries, dirt, later reactions, the precursor's decomposition in the gas and the growth of nuclei are left out, so a ratio of first steps' rates isn't a film's selectivity. This method's transition states missed our check against measurements: r²SCAN+rVV10 put 18 of 19, mostly of small molecules on silicon and metals, lower against the gas than experiments do, and was off by 0.38 eV on average (76% of their mean size, or 3.7 decades in a rate at 250 °C), and rev-vdW-DF2 by 0.30 eV (59%). A second check judged r²SCAN+rVV10's mean errors by pass marks that we fixed beforehand. Its measurements are mostly of small molecules, and its desorptions mostly of weakly bound ones, near 200 K. The 55 free-energy barriers to desorption from metals were 22% off, mostly too high, which passes, but is no better than guessing one value for all (rev-vdW-DF2 was 30% off, mostly too low, and misses). Without Au and Ag r²SCAN+rVV10's error is 32%, which would miss. The 31 on bare oxides and graphite were 18% off, which passes (rev-vdW-DF2 was 29% off, and misses). The 20 prefactors of desorption were 1.5 decades off, mostly too high, which only just passes, but is no better than guessing one value for all. The 16 free-energy barriers to a first reaction on metals were 26% off, mostly too low, which misses (rev-vdW-DF2 was 26% off, mostly too low, and misses). The 14 free-energy barriers to a layer's decomposition on metals were 51% off, mostly too high, which misses, and is no better than guessing one value for all (rev-vdW-DF2 was 50% off, and misses). The worst was four times too high, in a perfect layer that left its fragments no free site, and 3 more layers gave no value. The 10 chances that a precursor reacts at a collision were 4.2 decades off, too high in 8, which misses, and is no better than guessing one value for all (rev-vdW-DF2 was 4.0 decades off, too high in 8, and misses). About half of those references are our estimates from the dose that saturates a face, whereas the calculation is for its best site. The 12 chances that H₂ or CH₄ reacts at a collision with a metal were 1.6 decades off, too high in 12, which passes (rev-vdW-DF2 was 1.0 decades off, too high in 10, and passes). The 43 full layers' densities were 27% off, which misses. On metals the outcome was right for 42 of 43 molecules that react on heating, and 18 of 27 that leave whole, which misses. Another 5 of its slowest cases hadn't ended. No rate was checked for a precursor of Mo, Ru or Hf, on a native oxide, or for any precursor on a layer.", "definitions": "Energies are electronic ones, in eV, with no zero-point term. A binding energy, a top and a reaction energy count from the surface and the molecule apart, and are negative where they lie lower. A reaction's top is its highest saddle, or what stands in for one, and its products may lie higher still. Its barrier is that top above the whole molecule's bound state, as it's given. No barrier was searched between that state and the gas or a path's start, so the desorption barrier is taken as the binding's size. A reaction's values are those of the site where its path was followed, and its product may lie lower at another. A table of the fastest reaction's rates takes each method's own fastest at each temperature. A star marks what is bound to the surface, and ·H a molecule or ligand that has taken up a hydrogen.", "rates": {"about": "Rates are by transition-state theory, from each named method's energies on r²SCAN+rVV10's structures, with a value for each temperature. The spread is the range of the methods' logarithms. rev-vdW-DF2 and optB88-vdW are close kin, so their agreement shows little. Gases are ideal, with their translation, rigid rotation, symmetry number and spin. Calculated vibrations are r²SCAN+rVV10's harmonic ones, of the whole molecule and of the surface's light atoms that it engages. A small imaginary one counts as real, and any under 50 cm⁻¹ is raised to that. Estimated vibrations come from a rule of ours, which turns a gas's rigid motions into soft vibrations and is fitted to calculated ones, so their prefactors are only typical ones. On 919 calculated states, most of them outside that fit, it misses the free energy's thermal part by 12% on average (about 13-fold in a rate at 280 °C), and by far more with bulky ligands, so it's shifted to match a like calculated state where there is one. Where H₂ meets a precursor's fragment, the estimate for a top or an added product is instead the median of the like calculated ones, which misses those by 7% on average. Every site is taken to cover 0.2 nm², to match the calculated one, to ignore its neighbours and to trap each molecule that strikes it while it's empty. Desorption follows from that by detailed balance. “At once” marks a constant over kT/h, about 10¹³ s⁻¹, where this theory fails and no spread is given. A reaction's rate is how fast an unreacted site is converted for good, if that were its only reaction. A product can fall back until its by-product leaves, or until a further step uses it up, which is assumed to take a second. Only the time that a site spends unreacted is counted, so a rate can exceed that step's. An H atom that splits off an arriving molecule on a metal is assumed not to return. The rate includes the wait for a molecule, so it can't exceed the collisions, and methods that all reach that limit may still differ on the barrier. Tunnelling, other conformers and a weakly bound molecule's free gliding are left out, so the spread isn't the whole error. These are single steps on an ideal face, and not rates of growth.", "celsius": [150, 250, 350], "pressures_Pa": {"precursor": 10, "co-reactant": 100}}, "surfaces": {"Mo(110)": {"is": "bare Mo(110)", "work_function_eV": {"r²SCAN+rVV10": 4.74}}, "TiO₂": {"is": "amorphous TiO₂ with 4.1 OH per nm²", "note": "This is one patch of 1.5 nm² of one glass, whose sites differ from each other and from other patches'. It has a hollow about 5 Å deep. In r²SCAN+rVV10 its three water molecules gain 1.35, 1.05 and 0.44 eV in turn, so the last is too weakly bound to stay even in moist air, and the second would probably desorb in a hot, dry reactor.", "slab's_band_edges_from_the_vacuum_eV": {"r²SCAN+rVV10": {"highest_filled": -7.81, "lowest_empty": -4.6}, "HSE06-D3(BJ)": {"highest_filled": -8.55, "lowest_empty": -4.15}}}}, "precursor_on_the_clean_surfaces": {"Mo(110)": {"cell": "1.12 nm², 64 atoms before the gas, 3×3 k-points and 510 eV", "doubts": ["Some of these results are doubtful; see the notes after them."], "whole_molecule": {"held_by": "4 bonds between its Mo and the face's Mo, 7 bonds between its C and the face's Mo and 2 bonds between its H and the face's Mo", "shortest_distances_Å": {"its Mo to the face's Mo": 2.64, "its C to the face's Mo": 2.18, "its H to the face's Mo": 1.93}, "its_most_stretched_bond": "Mo–C, by 85%", "bader_charge_of_the_bound_molecule_e": -1.65, "binding_energy_eV": {"r²SCAN+rVV10": -3.6, "rev-vdW-DF2": -3.22, "optB88-vdW": -3.04, "spread": "0.56 eV (16%)"}, "vibrations": "calculated", "desorption": {"log10_prefactor_per_second_at_250_C": 18.3, "log10_rate_constant_per_second": {"r²SCAN+rVV10": [-25.8, -17.3, -11.6], "rev-vdW-DF2": [-21.2, -13.6, -8.5], "optB88-vdW": [-19.2, -12.0, -7.1], "spread": [6.6, 5.3, 4.5]}}}, "fastest_reaction_by_r²SCAN+rVV10_at_250_C": {"equation": "MoCp₂H₂ → MoH(C₅H₅)₂* + H*", "doubts": ["Some of these results are doubtful; see the notes after them."], "sort": "scission of its Mo–H bond", "lengths_at_its_top_Å": {"Mo–H, parting": 1.85}, "bader_charge_of_the_gas's_atoms_at_its_end_e": -1.76, "top_eV": {"r²SCAN+rVV10": -3.27, "rev-vdW-DF2": -2.91, "optB88-vdW": -2.75, "spread": "0.52 eV (16%)"}, "reaction_energy_eV": {"r²SCAN+rVV10": -4.38, "rev-vdW-DF2": -3.92, "optB88-vdW": -3.73, "spread": "0.65 eV (15%)"}, "vibrations": "calculated", "log10_prefactor_per_second_at_250_C": 12.9, "notes_on_the_results": {"doubts": ["Another proposed path, which might be lower, came to nothing in DFT.", "Its saddle is very loose, or another motion's."]}}, "log10_rate_of_the_fastest_reaction_per_site_per_second": {"r²SCAN+rVV10": [4.2, 4.2, 4.1], "rev-vdW-DF2": [4.2, 4.2, 4.1], "optB88-vdW": [4.2, 4.2, 4.1], "spread": [0.0, 0.0, 0.0]}, "other_reactions": [{"equation": "MoCp₂H₂ → C₁₀H₁₁Mo* + H*, by C–H scission", "r²SCAN+rVV10": {"top_eV": -3.1, "reaction_energy_eV": -3.77}}], "notes_on_the_results": {"doubts": ["The bound molecule has a bond far longer than in the gas (Mo–C, by 85%), so it's only loosely called whole. Its binding, and the barriers that count from it, are those of a molecule that has already opened or partly come apart."]}}, "TiO₂": {"cell": "1.46 nm², 117 atoms before the gas, 1×1 k-points and 540 eV", "whole_molecule": {"held_by": "2 dihydrogen bonds between its H and the face's H", "shortest_distances_Å": {"its H to the face's H": 1.47}, "its_most_stretched_bond": "Mo–C, by 3%", "bader_charge_of_the_bound_molecule_e": 0.15, "binding_energy_eV": {"r²SCAN+rVV10": -1.33, "rev-vdW-DF2": -1.21, "optB88-vdW": -1.51, "HSE06-D3(BJ)": -1.59, "spread": "0.38 eV (29%)"}, "vibrations": "calculated", "desorption": {"log10_prefactor_per_second_at_250_C": 17.2, "log10_rate_constant_per_second": {"r²SCAN+rVV10": [2.9, 5.6, 7.5], "rev-vdW-DF2": [4.3, 6.8, 8.5], "optB88-vdW": [0.7, 3.9, 6.0], "HSE06-D3(BJ)": [-0.3, 3.1, 5.4], "spread": [4.6, 3.7, 3.1]}}}, "fastest_reaction_by_r²SCAN+rVV10_at_250_C": {"equation": "O–H* + MoCp₂H₂ → O–MoH(C₅H₅)₂* + H₂", "sort": "exchange of its H with the face's O–H", "lengths_at_its_top_Å": {"O–H, parting": 2.31, "Mo–H, parting": 2.6, "H–H, forming": 0.75, "Mo–O, forming": 3.05}, "top_eV": {"r²SCAN+rVV10": 0.1, "rev-vdW-DF2": 0.15, "optB88-vdW": -0.25, "HSE06-D3(BJ)": -0.09, "spread": "0.40 eV (400%)"}, "reaction_energy_with_the_by_product_in_the_gas_eV": {"r²SCAN+rVV10": -0.42, "rev-vdW-DF2": -0.37, "optB88-vdW": -0.75, "HSE06-D3(BJ)": -0.51, "spread": "0.38 eV (90%)"}, "desorption_barrier_of_the_by_product_eV": {"r²SCAN+rVV10": 0.06, "rev-vdW-DF2": 0.06, "optB88-vdW": 0.08, "HSE06-D3(BJ)": 0.08, "spread": "0.02 eV"}, "vibrations": "calculated", "log10_prefactor_per_second_at_250_C": 13.7}, "log10_rate_of_the_fastest_reaction_per_site_per_second": {"r²SCAN+rVV10": [-2.6, -1.0, -0.7], "rev-vdW-DF2": [-2.2, -1.5, -1.1], "optB88-vdW": [-0.6, 1.9, 2.1], "HSE06-D3(BJ)": [-3.5, -0.2, 0.8], "spread": [2.9, 3.4, 3.2]}, "other_reactions": [{"equation": "O–H* + MoCp₂H₂ → O–MoH₂(C₅H₅)* + CpH", "doubts": ["Some of these results are doubtful; see the notes after them."], "r²SCAN+rVV10": {"top_eV": 0.1, "reaction_energy_with_the_by_product_in_the_gas_eV": 0.58, "the_same_with_the_product_settled_to_a_lower_form_which_the_rates_do_not_use_eV": 0.4}, "notes_on_the_results": {"doubts": ["Another proposed path, which might be lower, came to nothing in DFT."]}}, {"equation": "MoCp₂H₂ → MoH(C₅H₅)₂* + H*", "r²SCAN+rVV10": {"top_eV": 0.6, "reaction_energy_eV": 0.13}, "notes_on_the_results": {"doubts": ["At 250 °C its product mostly falls back."]}}]}}, "co_reactant_on_the_clean_surface": {"Mo(110)": {"cell": "1.12 nm², 64 atoms before the gas, 3×3 k-points and 510 eV", "whole_molecule": {"held_by": "2 bonds between its H and the face's Mo", "shortest_distances_Å": {"its H to the face's Mo": 1.88}, "its_most_stretched_bond": "H–H, by 17%", "bader_charge_of_the_bound_molecule_e": -0.17, "binding_energy_eV": {"r²SCAN+rVV10": -0.5, "rev-vdW-DF2": -0.4, "optB88-vdW": -0.35, "spread": "0.15 eV (30%)"}, "vibrations": "calculated", "desorption": {"log10_prefactor_per_second_at_250_C": 14.5, "log10_rate_constant_per_second": {"r²SCAN+rVV10": [9.2, 10.2, 10.9], "rev-vdW-DF2": [10.3, 11.1, 11.7], "optB88-vdW": [10.9, 11.6, 12.1], "spread": [1.7, 1.4, 1.2]}}}, "fastest_reaction_by_r²SCAN+rVV10_at_250_C": {"equation": "H₂ → H* + H*", "sort": "scission of its H–H bond", "lengths_at_its_top_Å": {"H–H, parting": 1.06}, "bader_charge_of_the_gas's_atoms_at_its_end_e": -0.98, "barrier_eV": {"r²SCAN+rVV10": 0.05, "rev-vdW-DF2": 0.07, "optB88-vdW": 0.08, "spread": "0.03 eV"}, "top_eV": {"r²SCAN+rVV10": -0.45, "rev-vdW-DF2": -0.34, "optB88-vdW": -0.27, "spread": "0.18 eV (40%)"}, "reaction_energy_eV": {"r²SCAN+rVV10": -1.62, "rev-vdW-DF2": -1.41, "optB88-vdW": -1.33, "spread": "0.29 eV (18%)"}, "vibrations": "calculated"}, "log10_rate_of_the_fastest_reaction_per_site_per_second": {"r²SCAN+rVV10": [6.3, 6.2, 6.2], "rev-vdW-DF2": [6.3, 6.2, 6.1], "optB88-vdW": [6.2, 6.2, 6.1], "spread": [0.1, 0.0, 0.1]}}}, "co_reactant_on_what_the_precursor_leaves_at_250_C": {"TiO₂": {"the_fragment": "It's the product of O–H* + MoCp₂H₂ → O–MoH(C₅H₅)₂* + H₂. The fragment is taken as given. By r²SCAN+rVV10 at 250 °C and 10 Pa it forms at 10^-1.0 s⁻¹ for each site. An atom that is called the face's may be the fragment's.", "cell": "1.46 nm², 138 atoms before the gas, 1×1 k-points and 540 eV", "whole_molecule": {"held_by": "no bond or hydrogen bond, going by distances", "shortest_distances_Å": {"its H to the face's O": 2.63}, "bader_charge_of_the_bound_molecule_e": 0.0, "binding_energy_eV": {"r²SCAN+rVV10": -0.09, "rev-vdW-DF2": -0.1, "optB88-vdW": -0.12, "HSE06-D3(BJ)": -0.11, "spread": "0.03 eV"}, "vibrations": "calculated", "desorption": {"log10_prefactor_per_second_at_250_C": 12.3, "log10_rate_constant_per_second": {"r²SCAN+rVV10": [12.3, 12.4, 12.3], "rev-vdW-DF2": [12.3, 12.3, 12.3], "optB88-vdW": [12.0, 12.1, 12.1], "HSE06-D3(BJ)": [12.1, 12.2, 12.2], "spread": [0.3, 0.3, 0.2]}}}, "fastest_reaction_by_r²SCAN+rVV10_at_250_C": {"equation": "MoH(C₅H₅)₂* + H₂ → MoH₂(C₅H₅)₂* + H*, with that H on an atom that held the fragment, and then MoC₁₀H₁₂ leaves to the gas", "doubts": ["Its top is the highest structure on the lowest way through all that DFT's search calculated, and may be no true saddle.", "Some of these results are doubtful; see the notes after them."], "sort": "scission of its H–H bond across the fragment's bond to the face", "lengths_at_its_top_Å": {"H–H, parting": 0.75, "H–O, forming": 2.28, "Mo–H, forming": 2.61}, "barrier_eV": {"r²SCAN+rVV10": 0.65, "rev-vdW-DF2": 0.67, "optB88-vdW": 0.66, "HSE06-D3(BJ)": 0.58, "spread": "0.09 eV (14%)"}, "top_eV": {"r²SCAN+rVV10": 0.56, "rev-vdW-DF2": 0.57, "optB88-vdW": 0.54, "HSE06-D3(BJ)": 0.47, "spread": "0.10 eV (18%)"}, "reaction_energy_with_the_by_product_in_the_gas_eV": {"r²SCAN+rVV10": 0.42, "rev-vdW-DF2": 0.38, "optB88-vdW": 0.76, "HSE06-D3(BJ)": 0.51, "spread": "0.38 eV (90%)"}, "desorption_barrier_of_the_by_product_eV": {"r²SCAN+rVV10": 1.18, "rev-vdW-DF2": 1.08, "optB88-vdW": 1.4, "HSE06-D3(BJ)": 1.49, "spread": "0.41 eV (35%)"}, "vibrations": "calculated and estimated", "log10_prefactor_per_second_at_250_C": 11.2, "notes_on_the_results": {"doubts": ["An approximate top stands in for its transition state, so its rate is rough.", "Its by-product was taken away and the rest relaxed. A short scan of any bond that held it met nothing harder than the reaction itself, but no saddle was searched for, so the rate is an upper limit."]}}, "log10_rate_of_the_fastest_reaction_per_site_per_second": {"r²SCAN+rVV10": [-2.6, -1.2, -0.2], "rev-vdW-DF2": [-2.7, -1.3, -0.3], "optB88-vdW": [-2.3, -1.0, 0.0], "HSE06-D3(BJ)": [-1.5, -0.3, 0.5], "spread": [1.2, 1.0, 0.8]}, "other_reactions": [{"equation": "MoH(C₅H₅)₂* + H₂ → MoH₂(C₅H₅)* + CpH", "doubts": ["Some of these results are doubtful; see the notes after them."], "r²SCAN+rVV10": {"top_eV": 1.56, "reaction_energy_with_the_by_product_in_the_gas_eV": 1.04, "the_same_with_the_product_settled_to_a_lower_form_which_the_rates_do_not_use_eV": 0.81}, "notes_on_the_results": {"doubts": ["Another proposed path, which might be lower, came to nothing in DFT.", "Bonds changed as its surface was relaxed, so that may differ from its description."]}}]}}, "comparison": {"about": "These are calculated steps on ideal slabs, and no forecast of whether or where a film grows, even where the methods agree. A rule that we built on such steps called 22 of 50 published cases of selective deposition rightly (44%), where always saying “no selectivity” gets 25. What follows comes from the same states as the rates above. The precursor's uptake is how often an empty site gains it for at least a second. Where the bound molecule stays that long, every collision is assumed to count, less any that a calculated saddle before that state turns back. Otherwise it's the collisions times the chance of its likeliest reaction that leaves its central atom there. It has a range where a product can fall back or carry that atom off, or where the whole molecule, if it ignored its neighbours, would fill most sites but leaves within a second, as the further step that uses that state up takes a second or no time. Where r²SCAN+rVV10 has a by-product leave within that second, its calculated exit is the further step, and gives no range.", "log10_of_the_precursor's_uptake_on_Mo(110)_over_that_on_TiO₂": {"r²SCAN+rVV10": ["0.0 to 5.5", 5.1, 4.8], "rev-vdW-DF2": [6.1, 5.7, 5.3], "optB88-vdW": ["0.0 to 1.4", "0.0 to 1.8", 2.0], "spread": [6.1, 5.7, 3.3]}, "at_250_C": "By r²SCAN+rVV10, on Mo(110) the precursor binds by 3.6 eV and stays, and is assumed to be taken up at every collision, which is an upper limit, as any barrier on its way in is left out. On Mo(110) its bound state already has a bond far longer than in the gas, and so is partly reacted. On TiO₂ the precursor is taken up by reacting (O–H* + MoCp₂H₂ → O–MoH(C₅H₅)₂* + H₂), at about 10^-1 s⁻¹. Its calculated uptake is at least tenfold faster on Mo(110) by r²SCAN+rVV10 and rev-vdW-DF2, but left undecided between the two by optB88-vdW. It's over 1 s⁻¹ on both by optB88-vdW."}, "run_times": {"about": "Measured hours of all the calculations that this pair draws on, most of which other records share. A card is a GPU.", "programs": ["dft", "dft", "PET-MAD-S 1.6.0", "simple-dftd3 1.7"], "r²SCAN+rVV10": {"core_hours": 1480.73}, "rev-vdW-DF2": {"core_hours": 68.05}, "optB88-vdW": {"core_hours": 57.88}, "HSE06-D3(BJ)": {"core_hours": 133.32, "card_hours": 0.01}, "ωB97M-V": {"core_hours": 32.76}, "searches, and other runs": {"core_hours": 336.75, "card_hours": 0.2}}}